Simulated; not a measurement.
{"formula": "HgCdS2", "space_group": "Pmn2_1", "property": "point defect", "of": {"defect": "interstitial S"}, "method": {"name": "r²SCAN+rVV10 supercell at one k-point, searched from several starting structures in PBEsol, corrected for its size, and set against HSE06's band edges", "program": "VASP 6.6.1, with our DFT code for the band edges and the permittivity, and pydefect 0.10.1 for the correction", "known_error": "This sort of defect wasn't checked systematically, but donors' levels deeper than 0.1 eV were 0.4 eV from measured ones on average, and anion vacancies' 0.6 eV; formation energies were 0.5 eV off for Schottky and Frenkel pairs, nearly all in halides, and a like calculation of neutral oxygen vacancies was 0.8 eV off."}, "notes": ["Charges from +4 to −2 were calculated, in a supercell of 48 atoms whose images lie 9.9 Å apart. There, at one mean-value k-point, away from Γ, VASP relaxed 24 defect structures with PBEsol, and then, with r²SCAN+rVV10, the best at each charge that the defect held. A relaxation stops, often at its first step in the second functional, once it is predicted to gain under 4 meV more in the first or 8 meV in the second, and that gain is counted. One that runs out of steps may have up to 50 meV left. The size correction (after Kumagai and Oba) uses a static permittivity of 12.4 to 14.1 by axis.", "The remaining notes are on the crystal's structure and ground state.", "Without spin–orbit coupling, a narrow gap in r²SCAN+rVV10 of a compound of Sb, Te, Hg or Tl can be too wide as well as too narrow."], "caution": "Some of these results are doubtful; see the notes after them.", "structure": {"cell": {"a": 4.162, "b": 7.18, "c": 6.78}, "sites": [["Hg", "2a", 0, 0.0849, 0], ["Cd", "2a", 0, 0.4174, 0.4981], ["S", "2a", 0, 0.0846, 0.6222], ["S", "2a", 0, 0.4207, 0.1242]], "relaxed_in": "r²SCAN+rVV10", "starting_structure": "a calculated one from the Alexandria database"}, "values": {"host_band_gap_eV": 1.24, "stable_charges": [3, 1, 0], "further_charges_may_be_stable": true, "transition_levels": [{"charges": "+3/+1", "above_valence_band_eV": 0.22, "below_conduction_band_eV": 1.02}, {"charges": "+1/0", "above_valence_band_eV": 0.55, "below_conduction_band_eV": 0.69}], "formation_energy_with_fermi_level_at_valence_band_top_eV": {"+4": 0.71, "+3": 0.25, "+2": 0.47, "+1": 0.69, "0": 1.24}, "formation_energy_with_fermi_level_in_mid_gap_eV": 1.24, "growth_for_these_energies": {"favours_the_defect": "most", "chemical_potentials_from_elements_at_0_K_eV": {"S": 0.0}, "in_equilibrium_with": ["the phases into which the crystal would decompose, in its place", "elemental S"]}, "opposite_growth": {"chemical_potentials_from_elements_at_0_K_eV": {"S": -0.48}, "in_equilibrium_with": ["the phases into which the crystal would decompose, in its place", "elemental Hg", "solid CdS from the Materials Project"], "adds_to_formation_energy_eV": 0.48}, "unpaired_electrons": {"+3": 1, "+1": 1, "0": 0}, "capture_of_a_carrier": {"charge_before": 1, "captures": "electron", "zero_phonon_line_eV": 0.69, "relaxation_energy_eV": 0.46, "mean_phonon_energy_meV": 31, "huang_rhys_factor": null, "classical_barrier_to_nonradiative_capture_eV": 0.03, "emission_peak_if_radiative_eV": null, "emission_width_at_300_K_eV": null}}, "ground_state": {"method": "r²SCAN+rVV10", "program": "our DFT code", "energy_above_hull_meV_per_atom": 25, "magnetic_order": "none"}, "notes_on_the_results": {"notes": ["Aligned by the mean electrostatic potential, HSE06's valence-band top lies 0.35 eV below r²SCAN+rVV10's, and its conduction-band bottom 0.29 eV above r²SCAN+rVV10's, whose gap is 0.61 eV with the supercell's settings. These values leave out spin–orbit coupling, which narrows the ground state's gap by 0.02 eV. Unless it is said below, a deep level stays put while those edges move, so its depth changes by that edge's shift.", "The level (+3/+1) takes more than one electron at once, but there the charge +2 lies 0.00 eV higher, so near that a negative U isn't shown.", "At a charge of 0, it has 1 S at 2.04 Å, and one S atom has moved 1.1 Å away from it. At a charge of +1, with one unpaired electron and 79% of the atoms' spin on two S, it has 1 S at 2.02 Å, and one S atom has moved 1.1 Å away from it. At a charge of +3, with one unpaired electron and 75% of the atoms' spin on three S, it has 2 S at 1.98 to 2.04 Å, and one Hg atom has moved 1.3 Å away from it.", "At a charge of +2 it or the atoms near it can rearrange, but the best such structure that was found misses being stable by 0.00 eV where it comes nearest: it has 2 S at 2.09 to 2.12 Å, and one Hg atom has moved 1.1 Å away from it.", "These energies put the crystal 25 meV per atom above its competing phases of other formulas, which is within the functional's error, so it is taken as level with them, which narrows the chemical potentials' range or fixes them.", "At a charge of +1 the defect can capture an electron from the conduction-band bottom, which frees 0.69 eV. The atoms then move, by 15.3 amu^½ Å in mass-weighted distance, and give 0.46 eV to phonons, so the emission peaks at 0.23 eV. Of that relaxation, 0.12 eV is the correction for the cell's size, mostly for the ions' polarisation beyond it. The motion and its forces are only those within the cell. By the forces that set off that motion, the phonons' mean energy is 31 meV, and so the Huang–Rhys factor is 15. That makes the band 0.28 eV wide at half its height in the cold, and 0.38 eV at 300 K. The two states' parabolas cross 0.03 eV up, which is the classical barrier to capture without light. Any error in HSE06's gap passes into these energies. Stiff modes rule the phonons' mean energy, and far softer ones the atoms' motion, so that Huang–Rhys factor can't be trusted. By these energies so much of what the capture frees goes to phonons that it would hardly give light, so its peak and width are only for information. In our tests in GaN, this method's emission peaks were 0.15 to 0.9 eV too low.", "That near the valence-band top, and at so high a charge, (+3/+1) may not lie in the gap at all, given the error of the correction for the cell's size.", "With the Fermi level at the valence-band top, the formation energy is 3.64 eV at a charge of −1 and 5.29 eV at −2. By these runs those charges are never stable, and in a larger cell the defect may not keep them.", "At a charge of +4, where it isn't stable, the last carriers may be the band's own, which only so small a cell holds near the defect. The size correction reaches 2.2 eV, so the energy at a charge of +4 is less sure. The level (+3/+1) lies inside r²SCAN's own valence band, and would leave the gap if it moved with that edge to HSE06's. Each charge's spin was chosen in PBEsol, at a k-point that splits degenerate levels, so a higher one may be the true one. Only its likeliest places were calculated, so a lower one may have been missed. Only the nearest neighbours are listed, so longer bonds may be left out."]}, "run_times": {"this_property": ["Our DFT code, r²SCAN single point, 2 runs (8 atoms): 9 s (54 k-points) and 19 s (180 k-points) on 4 vCPUs (AMD EPYC).", "Our DFT code, r²SCAN single point with band energies (8 atoms, 128 k-points, bands at 142 k-points): 17 s on 16 vCPUs (AMD EPYC).", "Our DFT code, r²SCAN single point with band energies, 2 runs (8 atoms, bands at 4 k-points): 15 s (108 k-points) and 17 s (128 k-points) on 4 vCPUs (AMD EPYC).", "Our DFT code, HSE06 single point (8 atoms, 108 k-points): 58 s on 16 vCPUs (AMD EPYC).", "Our DFT code, r²SCAN DFPT Γ-point phonons, permittivity and Born charges with their ground state (8 atoms, 180 k-points, further k-points of its own for the field's response): 65 s on 16 vCPUs (AMD EPYC).", "pydefect, finite-size charge corrections, 26 runs: 2 s each on 4 vCPUs (AMD EPYC), summing to 52 s.", "Its runs, timed or not, include those on the perfect crystal, and any on an element, but not those behind its hull of competing phases."]}}